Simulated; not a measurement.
{"formula": "CaGa2As2", "space_group": "R-3m", "property": "point defect", "of": {"defect": "S on As's site"}, "method": {"name": "DD-RSH-CAM supercell at one k-point, with the atoms held where r²SCAN left them after a search in PBEsol, and corrected for its size", "program": "VASP 6.6.1, with our DFT code for the band gap and the permittivities, and pydefect 0.10.1 for the correction", "known_error": "Seventeen donors' levels were 0.19 eV from measured ones on average, but the six deeper than 0.1 eV were 0.4 off and the worst 1.7."}, "notes": ["Charges from +1 to −1 were calculated, in a supercell of 50 atoms whose images lie 10.3 Å apart. There, at one mean-value k-point, away from Γ, VASP relaxed 13 defect structures with PBEsol, and then, with r²SCAN, the best at each charge that the defect held. A relaxation stops, often at its first step in the second functional, once it is predicted to gain under 4 meV more in the first or 8 meV in the second, and that gain is counted. One that runs out of steps may have up to 50 meV left. The size correction (after Kumagai and Oba) uses a static permittivity of 16.5 to 19.5 by axis, from our DFT code's perturbation theory with r²SCAN. That functional gives this crystal a direct gap of only 0.23 eV, so the permittivity is a rough one, from a coarse k-mesh that avoids the points of high symmetry.", "Only the nearest neighbours are listed, so longer bonds may be left out.", "A shallow level's depth isn't the hybrid's own, since the model takes its mass and permittivity from the study in r²SCAN."], "caution": "Some of these results are doubtful; see the notes after them.", "values": {"host_band_gap_eV": 0.38, "stable_charges": [1, 0], "transition_levels": [{"charges": "+1/0", "above_valence_band_eV": 0.37, "below_conduction_band_eV": 0.01, "kind": "shallow donor"}]}, "structure": {"cell": {"a": 3.987, "c": 24.966}, "sites": [["Ca", "3a", 0, 0, 0], ["Ga", "6c", 0, 0, 0.4513], ["As", "6c", 0, 0, 0.2564]], "relaxed_in": "r²SCAN", "starting_structure": "a calculated one from the Materials Project"}, "ground_state": {"method": "r²SCAN", "program": "our DFT code", "energy_above_hull_meV_per_atom": 0, "magnetic_order": "none"}, "notes_on_the_results": {"notes": ["Those differ slightly, which adds to the error of any difference between the runs, and can by itself fail a check.", "VASP then ran DD-RSH-CAM on three of the defect's structures and on the perfect cell, with the atoms held. Those are the states that were stable in r²SCAN or might become so, and the hybrid hasn't tested any other charge. The valence-band top is the perfect cell's highest level, moved by r²SCAN's step from its k-point to the true top, and the gap of 0.4 eV is DD-RSH-CAM's by our DFT code. DD-RSH-CAM's share of exact exchange falls from 100% at short range to 8% at long range, which is the inverse of the crystal's electronic permittivity, and is half way between at 0.4 Å.", "As the Fermi level rises through the gap, the defect's charge goes from +1 to 0. (+1/0) is shallow: no deeper state of its electron was found, and a hydrogen-like model with a calculated band mass of 0.23 free-electron masses binds it by roughly 0.01 eV. No negative state was found to be stable in the gap (though the crossing (+1/−1) lies only 0.12 eV inside the conduction band).", "Counting from the valence-band top, the study from r²SCAN's energies, in HSE06's gap of 0.4 eV, has (+1/0) shallow, about 0.01 eV from the conduction-band bottom by a hydrogen-like model; (0/−1) at 0.39 eV. That puts (0/−1) 0.01 eV below HSE06's conduction-band bottom.", "At a charge of +1, it has 3 Ga at 2.57 to 2.59 Å and 3 Ca at 2.98 Å, where As had 3 Ga at 2.52 Å and 3 Ca at 3.00 Å.", "Another form of this crystal is 2 meV per atom lower, so this one may be unstable to a distortion that this supercell can't hold.", "The remaining notes are on the crystal's structure and ground state.", "In r²SCAN, a gap as narrow as this crystal's is often half the real one, or less."]}, "run_times": {"this_property": ["Our DFT code, r²SCAN DFPT permittivity and Born charges with their ground state (5 atoms, 392 k-points, further k-points of its own for the field's response): 47 s on 16 vCPUs (AMD EPYC).", "Our DFT code, RPA@r²SCAN dielectric matrix at one q-point with its ground state (5 atoms, 4 k-points, 1,029 empty bands, 150 eV screening cutoff): 9 s on 16 vCPUs (AMD EPYC).", "Our DFT code, DD-RSH-CAM single point (5 atoms, 196 k-points): 32 s on 16 vCPUs (AMD EPYC).", "Our DFT code, DD-RSH-CAM's screened stand-in single point with band energies, 2 runs (5 atoms, 196 k-points, bands at 3 k-points): 56 to 62 s each on 16 vCPUs (AMD EPYC).", "Our DFT code, r²SCAN single point (5 atoms, 100 k-points): 5 s on 4 vCPUs (Intel Xeon 6975P-C).", "Our DFT code, HSE06 single point with band energies, 2 runs (5 atoms, 196 k-points, bands at 3 k-points): 32 to 47 s each on 16 vCPUs (AMD EPYC).", "Our DFT code, r²SCAN single point with band energies (5 atoms, 200 k-points, bands at 4 k-points): 8 s on 4 vCPUs (AMD EPYC 9R45).", "Our DFT code, r²SCAN DFPT permittivity and Born charges with their ground state (5 atoms, 100 k-points): 3.2 min on 4 vCPUs (Intel Xeon 6975P-C).", "Our DFT code, r²SCAN DFPT Γ-point phonons with their ground state (5 atoms, 100 k-points): 12 min on 4 vCPUs (AMD EPYC 7R32).", "pydefect, finite-size charge corrections, 15 runs: 2 to 3 s each on 4 vCPUs, summing to 37 s.", "Its runs, timed or not, include those on the perfect crystal, and the semilocal search for the defect's structures."]}}